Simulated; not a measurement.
{"formula": "Hf2AgIn", "space_group": "P4/mmm", "property": "Bader charges", "method": {"name": "r²SCAN, with Bader's analysis of the density", "program": "our DFT code", "known_error": "In our tests on over 100 crystals, our DFT code's and VASP's mean charges of an element differed by 0.01 e in the median, and by about 0.3 e at most, in perchlorates, where our DFT code's match a calculation with all the electrons."}, "notes": ["A Bader charge is not an oxidation state: in a salt it's usually smaller, and in an alloy it also counts how the atoms share the space.", "Our own script averages the atoms' charges, and gives any maximum of the density on a bond between two like atoms of a non-metal or metalloid to those atoms.", "Electrons between the atoms, as in an electride, count as an atom's unless the density has a maximum there.", "The values leave out spin–orbit coupling."], "structure": {"cell": {"a": 3.097, "c": 8.453}, "sites": [["Hf", "2g", 0, 0, 0.2396], ["Ag", "1c", 0.5, 0.5, 0], ["In", "1d", 0.5, 0.5, 0.5]], "relaxed_in": "r²SCAN", "starting_structure": "a calculated one from the Alexandria database"}, "values": {"mean_charges_e": {"Hf": 0.97, "Ag": -1.11, "In": -0.83}, "mean_basin_volumes_Å3": {"Hf": 17.5, "Ag": 22.1, "In": 24.0}}, "ground_state": {"method": "r²SCAN", "program": "our DFT code", "energy_above_hull_meV_per_atom": 94, "magnetic_order": "none"}, "run_times": {"this_property": ["Our DFT code, r²SCAN single point with Bader charges (4 atoms, 2,560 k-points): 15 s on 4 vCPUs (AMD EPYC)."]}}